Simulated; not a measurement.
{"formula": "Pd12ZnBi3", "space_group": "P4/mmm", "property": "electric field gradients and quadrupole couplings", "method": {"name": "r²SCAN", "program": "our DFT code", "known_error": "In our tests on 74 crystals, 83 quadrupole couplings of various elements lay typically 10% from the measured ones, and within 25% four times in five, though small ones can be far off."}, "notes": ["The gradients are for atoms at rest. Vzz is the tensor's principal value of largest size. A coupling is the size of eQVzz/h, for the isotope's tabulated quadrupole moment Q (Stone, IAEA, INDC(NDS)-0833, 2021, and for Bi arXiv:2503.19488). A site's number counts its element's sites in the structure's order. The gradients are calculated with harder PAW data than usual, which can change the gradients at elements other than Bi by about a tenth.", "Spin–orbit coupling is left out, which can move the gradients at and beside Bi. In our tests it moved some heavy elements' by next to nothing, and Bi's in Bi₂Se₃ by over half."], "caution": "Some of these results are doubtful; see the notes after them.", "structure": {"cell": {"a": 4.065, "c": 16.018}, "sites": [["Pd", "1a", 0, 0, 0], ["Pd", "1b", 0, 0, 0.5], ["Pd", "2g", 0, 0, 0.2476], ["Pd", "4i", 0, 0.5, 0.1139], ["Pd", "4i", 0, 0.5, 0.3719], ["Zn", "1c", 0.5, 0.5, 0], ["Bi", "1d", 0.5, 0.5, 0.5], ["Bi", "2h", 0.5, 0.5, 0.2353]], "relaxed_in": "r²SCAN", "starting_structure": "a calculated one from the Alexandria database"}, "values": {"sites": {"Pd1": {"Vzz_1e21_V_per_m2": -3.41, "asymmetry": 0.0, "isotope": "105Pd", "quadrupole_coupling_size_MHz": 54.5, "highest_NQR_line_MHz": 16.3}, "Pd2": {"Vzz_1e21_V_per_m2": -8.42, "asymmetry": 0.0, "isotope": "105Pd", "quadrupole_coupling_size_MHz": 134, "highest_NQR_line_MHz": 40.3}, "Pd3": {"Vzz_1e21_V_per_m2": -8.72, "asymmetry": 0.0, "isotope": "105Pd", "quadrupole_coupling_size_MHz": 139, "highest_NQR_line_MHz": 41.8}, "Pd4": {"Vzz_1e21_V_per_m2": -6.6, "asymmetry": 0.19, "isotope": "105Pd", "quadrupole_coupling_size_MHz": 105, "highest_NQR_line_MHz": 31.4}, "Pd5": {"Vzz_1e21_V_per_m2": -8.0, "asymmetry": 0.08, "isotope": "105Pd", "quadrupole_coupling_size_MHz": 128, "highest_NQR_line_MHz": 38.3}, "Zn": {"Vzz_1e21_V_per_m2": 0.76, "asymmetry": 0.0, "isotope": "67Zn", "quadrupole_coupling_size_MHz": 2.25, "highest_NQR_line_MHz": 0.675}, "Bi1": {"Vzz_1e21_V_per_m2": 1.61, "asymmetry": 0.0, "Vzz_axis": "along c", "isotope": "209Bi", "quadrupole_coupling_size_MHz": 16.4, "highest_NQR_line_MHz": 2.73}, "Bi2": {"Vzz_1e21_V_per_m2": 4.02, "asymmetry": 0.0, "Vzz_axis": "along c", "isotope": "209Bi", "quadrupole_coupling_size_MHz": 41.1, "highest_NQR_line_MHz": 6.84}}}, "ground_state": {"method": "r²SCAN", "program": "our DFT code", "energy_above_hull_meV_per_atom": 3, "magnetic_order": "none"}, "notes_on_the_results": {"notes": ["At Bi1, a coarser mesh of k-points changes the gradient by 25%.", "By Löwdin's projections, Bi1's p orbital along the axis of Vzz holds 0.98 electrons, and the two across it 0.99 each on average; Bi2's p orbital along the axis of Vzz holds 1.00 electrons, and the two across it 1.01 each on average. These counts move charge from anions to cations, so they compare only between sites with like neighbours, and to about 0.03 electron. In our tests an imbalance of under 0.2 electron followed the gradient poorly.", "The gradient at Pd1, Pd2, Pd3, Pd4 and Pd5 is what is left of large parts that cancel. In our repeats of gradients over 0.3 × 10²¹ V/m² that passed our other checks, our DFT code's and VASP's sizes differed by over a quarter at 3 of 36 sites of Pd and 12 of 55 of Pt.", "At Pd1, Pd2, Pd3, Pd4, Pd5 and Zn, a coarser mesh of k-points may change the gradient by up to a quarter, or by 0.04 × 10²¹ V/m² where it is small."]}, "run_times": {"this_property": ["Our DFT code, r²SCAN single point with electric field gradients (16 atoms, 726 k-points, 800 eV cutoff): 44 s on 16 vCPUs (AMD EPYC).", "Our DFT code, r²SCAN single point with electric field gradients (16 atoms, 324 k-points, 800 eV cutoff): 1.7 min on 4 vCPUs (AMD EPYC).", "Our DFT code, r²SCAN single point (16 atoms, 768 k-points): 26 s on 16 vCPUs (AMD EPYC).", "Together these used 25 vCPU-minutes."]}}